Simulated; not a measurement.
{"formula": "Sr3LaMn2Ti2O12", "space_group": "R-3m", "property": "dielectric response", "method": {"name": "r²SCAN+U (U = 1.7 eV on Mn and 1.4 eV on Ti) finite displacements for the vibrations and the Born charges, by forces and Berry phases, and HSE06 perturbation theory for the electronic permittivity, at 0 K, in its magnetic order and averaged over that order's domains", "program": "dft", "known_error": "In our tests of this method on magnetic insulators in which HSE06 gave a value, most of them with a U, the electronic permittivity was typically 5% from the measured one (12 crystals, whose mean errors reached 10%), and the static one typically 7% (15, many measured at room temperature, whose mean errors reached 21%)."}, "notes": ["Perturbation theory here doesn't take r²SCAN with spin, so the electronic permittivity is HSE06's, on the same structure.", "The indices and the reflectance, at normal incidence, hold well below the gap and above the vibrations, and the polarisability is by Clausius and Mossotti's relation. A single permittivity is a mean over directions, and the single index and the reflectance follow from the mean electronic permittivity. The principal indices are listed lowest first, and the birefringence is their spread.", "Tensors have x along a and y in the plane of a and b, and a Born tensor is that of the atom at its site's listed position, with a row for each direction of the field. An element's sites are numbered in the structure's order.", "The listed frequencies are harmonic, at Γ and transverse, with each degenerate set given once, and a negative one is imaginary. Stability away from Γ wasn't calculated.", "The remaining notes are on the crystal's structure and ground state.", "In our tests on oxides, the gap in r²SCAN with a U missed measured ones by 0.5 eV on average, and was about as often too wide as too narrow.", "r²SCAN+U can choose the wrong magnetic order, or give one to a crystal that really has none."], "caution": "Some of these results are doubtful; see the notes after them.", "values": {"static_permittivity": null, "electronic_permittivity": 7.16, "ionic_permittivity": null, "refractive_index": 2.68, "principal_refractive_indices": [2.651, 2.689, 2.689], "birefringence": 0.038, "reflectance_below_the_gap": 0.208, "electronic_polarisability_Å3_per_formula_unit": 37.7, "static_permittivity_tensor": null, "electronic_permittivity_tensor": [[7.23, 0, 0], [0, 7.23, 0], [0, 0, 7.03]], "born_charges_e": [{"site": "Sr1", "mean": 2.76, "tensor": [[2.56, 0, 0], [0, 2.56, 0], [0, 0, 3.15]]}, {"site": "Sr2", "mean": 2.54, "tensor": [[2.54, 0, 0], [0, 2.54, 0], [0, 0, 2.53]]}, {"site": "La", "mean": 4.02, "tensor": [[4.35, 0, 0], [0, 4.35, 0], [0, 0, 3.36]]}, {"site": "Mn", "mean": 3.91, "tensor": [[4.38, 0, 0], [0, 4.38, 0], [0, 0, 2.95]]}, {"site": "Ti", "mean": 7.61, "tensor": [[6.97, 0, 0], [0, 6.97, 0], [0, 0, 8.88]]}, {"site": "O1", "mean": -1.63, "tensor": [[-2.09, 0, 0], [0, -2.26, 0.47], [0, -1.09, -0.53]]}, {"site": "O2", "mean": -3.46, "tensor": [[-1.91, 0, 0], [0, -4.5, 1.85], [0, 2.4, -3.97]]}, {"site": "O3", "mean": -3.27, "tensor": [[-3.76, 1.15, 1.43], [1.15, -2.43, -0.83], [1.94, -1.12, -3.62]]}], "infrared_active_frequencies_cm-1": [-98, 88, 91, 121, 126, 146, 148, 166, 253, 267, 273, 300, 340, 376, 401, 424, 428, 481, 486, 533, 563, 565, 832], "permittivity_that_each_adds": null, "other_optical_frequencies_cm-1": [-106, 115, 128, 168, 171, 200, 263, 292, 333, 387, 410, 414, 482, 547, 792], "highest_polar_longitudinal_frequency_cm-1": 835}, "structure": {"cell": {"a": 5.497, "c": 26.894}, "sites": [["Sr", "3a", 0, 0, 0], ["Sr", "6c", 0, 0, 0.2489], ["La", "3b", 0, 0, 0.5], ["Mn", "6c", 0, 0, 0.1254], ["Ti", "6c", 0, 0, 0.3753], ["O", "9d", 0.5, 0, 0.5], ["O", "9e", 0.5, 0, 0], ["O", "18h", 0.1646, 0.8354, 0.5817]], "relaxed_in": "r²SCAN+U (U = 1.7 eV on Mn and 1.4 eV on Ti)", "starting_structure": "a calculated one from the Alexandria database"}, "ground_state": {"method": "r²SCAN+U", "program": "dft", "energy_above_hull_meV_per_atom": 16, "magnetic_order": "antiferromagnetic"}, "notes_on_the_results": {"notes": ["The static permittivity is too unsure to count as a result. A vibration at Γ is imaginary, at 106i cm⁻¹, so in r²SCAN+U the crystal would distort, unless zero-point motion or heat holds it. The ions' response holds only at a minimum. Moving the atoms along the vibration at 106i cm⁻¹ would lower the space group to R32. From the electrons and the real vibrations alone, the static permittivity would be 50.5 in the plane of a and b and 84.5 along c, with a mean of 61.9. That leaves out a polar vibration that came out imaginary or at zero, so a real crystal's value may be far higher for a field along that vibration's dipole.", "The lowest optical vibration's kinetic energy is 100% O, and the highest one's 97% O.", "By site, the lowest vibration's kinetic energy is 46% O1, 41% O3 and 14% O2.", "Where the gap without exact exchange is narrow or closed, as it is here, HSE06's electronic permittivity can be far off.", "Whether it has a gap depends on its magnetic state, since it is a metal in at least one other that was tried.", "The structure's symmetry forbids piezoelectricity.", "For comparison, the crystal was relaxed again and calculated wholly in PBEsol, with a U of 3.9 eV on Mn. Its volume there is 1.3% smaller, and its space group is C2/m. Its gap on the k-mesh is then 1.21 eV. That gives a mean electronic permittivity of 8.14 and no firm static one, with the lowest vibration at 212i cm⁻¹. That relaxation, and any run in PBEsol with phonons or Berry phases, count in this record's times, but not in its values.", "The remaining notes are on the crystal's structure and ground state.", "Another structure of this formula, one from the Materials Project in space group P1, lies 5 meV per atom below the crystal.", "In its magnetic order, a distortion strains the crystal by up to 1.5% and shifts atoms by up to 0.10 Å, which is averaged out in the structure that is given."]}, "run_times": {"this_property": ["r²SCAN+U finite-difference Γ-point phonons with their ground state (40 atoms, 54 k-points, spin-polarised): 22 min on 16 vCPUs (AMD EPYC).", "r²SCAN+U single point with Berry-phase polarisation, 37 runs (40 atoms, 112 k-points, spin-polarised): 35 s to 2.9 min each on 16 vCPUs (AMD EPYC), summing to 76 min.", "HSE06 single point (40 atoms, 16 k-points, spin-polarised): 72 s on 16 vCPUs (AMD EPYC).", "HSE06 DFPT permittivity and Born charges with their ground state (40 atoms, 16 k-points, further k-points of its own for the field's response, spin-polarised): 51 min on 32 vCPUs (AMD EPYC).", "PBEsol+U single point, 2 runs (40 atoms, spin-polarised): 13 s (24 k-points) and 28 s (100 k-points) on 16 vCPUs (AMD EPYC).", "PBEsol+U relaxation (40 atoms, 24 k-points, spin-polarised, 9 steps): 24 s on 16 vCPUs (AMD EPYC).", "PBEsol+U single point with band energies, 3 runs (40 atoms, 100 k-points, spin-polarised): from 43 s (bands at 30 k-points) to 2.5 min (bands at 82 k-points) on 16 vCPUs, summing to 4.2 min.", "PBEsol+U DFPT Γ-point phonons, permittivity and Born charges with their ground state (40 atoms, 54 k-points, further k-points of its own for the field's response, spin-polarised): 8.7 min on 16 vCPUs (AMD EPYC).", "Together these used 57 vCPU-hours."]}}